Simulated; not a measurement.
{"subject": "Segregation of Bi to the coincidence interface of Mo(110) with Ti-terminated TiN(111)", "series": ["Guests at the coincidence interface of Mo(110) with Ti-terminated TiN(111), in which the guest changes", "Bi at the interfaces of Mo (bcc), in which the other material or the faces that meet changes"], "method": "Plane-wave PAW r²SCAN, at a cutoff of 510 eV, with no spin–orbit coupling, zero-point energy or entropy. The periodic cell has 175 sites and one guest for every 0.98 nm² of the interface, 7.7 Å from its images. Its size is fixed, and its second interface, whose atoms are held, is 13.5 Å away across the Mo. The learned potential PET-MAD proposed forms at the interface from 43 starts. r²SCAN relaxed 7 of those forms, mostly the likeliest to be lowest. The perfect crystal, in a cell of 128 sites, was searched likewise. The starts had the guest both on sites and in holes, and an atom that it replaces goes to the perfect crystal. A guest beside a vacancy wasn't tried, and a large one may lie lower there. Nor was it tried on the sites of the TiN or inside that, where it may lie lower. Relaxations ran to 0.015 eV/Å, looser than the program's default, on 4 k-points with a Gaussian smearing of 0.25 eV. Each energy is a single point on 24 k-points, at a smearing of 0.15 eV, with a search for lower electronic states, extrapolated to no smearing. In those the program solves a few k-points and interpolates to the rest, which isn't its default, and the search's trials take a coarser mesh. The other cells' meshes are about as dense. The other methods are such single points on r²SCAN's lowest structures, scaled to their own volume of Mo: PBEsol (480 eV, lengths × 0.9932) and RPBE (480 eV, lengths × 1.008). Neighbours are an element's atoms up to 1.25 times as far as its nearest. A segregation energy is a form's energy less that of the guest's lowest form in the perfect crystal, so a negative one means that the interface binds it. Whether the guest would dissolve or precipitate isn't tested.", "known_errors": "In our tests on 6 cases at interfaces, twice the area moved the lowest segregation energy by 0.04 eV on average (8% of the mean size, and at most 0.11 eV), and the change in the work of separation by 0.07 eV on average (8% of the mean size, and at most 0.18 eV). Harder searches on other potentials found a form over 0.05 eV lower, in the bulk or at the interface, in none of 20 random cases, and on the faces in 4 of 20. None of those tests had a compound wire or SiO2. ", "lab_check": "Too few measurements could be compared to pass or fail our segregation energies at interfaces. Against the only one, a loosely measured enthalpy at Al's interface with Al₂O₃, r²SCAN bound the guest too weakly, by 57% of the measured size.", "clean_interface": {"method": "r²SCAN", "surface_cells_of_wire_and_partner": [14, 13], "angle_between_their_shortest_lattice_vectors_deg": 0.8, "wire_strain_percent": 0, "partner_principal_strains_percent": [0.2, -2.7], "wire_thickness_A": 13.5, "partner_thickness_A": 9.7, "wire_atoms_in_a_full_layer": 14, "wire_atoms_added_at_the_interface": 0, "wires_outer_layers": [{"atoms": 14, "spacing_from_the_partners_first_layer_A": 2.35}], "pairs_across_the_interface": {"Mo-N": {"shortest_A": 3.59}, "Mo-Ti": {"shortest_A": 2.71, "within_3.77_A": {"pairs_per_nm2": 51.9, "mean_A": 3.07}}}, "work_of_separation_J_m2": 5.09, "work_of_parting_one_layer_within_the_wire_J_m2": 6.05, "found_by": "learned potentials' searches over translations and the number of the wire's atoms, with the lowest forms relaxed in r²SCAN. The orientation and termination were chosen, and the interface was kept sharp."}, "in_the_perfect_crystal": [{"form": "in place of Mo", "r²SCAN": {"site_without_the_guest": {"neighbours": "14 Mo at a mean 2.91 Å", "Voronoi_volume_A3": 15.6}, "guest_to_neighbours_A": {"Mo": [2.82, 2.82, 2.82, 2.82, 2.82, 2.82, 2.82, 2.82, 3.16, 3.16, 3.16, 3.16, 3.16, 3.16]}, "guest_Voronoi_volume_A3": 16.9, "largest_move_of_the_host_A": 0.09, "guest_Bader_charge_e": -0.39}}], "at_the_interface": [{"form": "in place of Mo, 1.2 Å from the plane", "such_places_per_nm2": 1.02, "r²SCAN": {"site_without_the_guest": {"neighbours": "10 Mo at a mean 2.90 Å and 3 Ti at a mean 2.94 Å", "Voronoi_volume_A3": 16.3}, "guest_to_neighbours_A": {"Ti": [2.77, 2.87, 3.07], "Mo": [2.83, 2.84, 2.85, 2.86, 2.88, 2.93, 3.13, 3.21, 3.22, 3.26], "N": [3.65, 3.91, 3.97]}, "guest_Voronoi_volume_A3": 17.7, "largest_move_of_the_host_A": 0.16, "guest_Bader_charge_e": -0.73, "segregation_energy_eV": -1.21}}, {"form": "in place of Mo, 1.2 Å from the plane", "such_places_per_nm2": 1.02, "r²SCAN": {"site_without_the_guest": {"neighbours": "10 Mo at a mean 2.89 Å and 3 Ti at a mean 2.92 Å", "Voronoi_volume_A3": 16.2}, "guest_to_neighbours_A": {"Ti": [2.76, 2.92, 2.98], "Mo": [2.82, 2.84, 2.85, 2.86, 2.88, 2.92, 3.1, 3.19, 3.23, 3.25], "N": [3.72, 3.83, 3.96]}, "guest_Voronoi_volume_A3": 17.5, "largest_move_of_the_host_A": 0.14, "guest_Bader_charge_e": -0.74, "segregation_energy_eV": -1.2}}, {"form": "in place of Mo, 1.2 Å from the plane (the roomiest site)", "such_places_per_nm2": 1.02, "r²SCAN": {"site_without_the_guest": {"neighbours": "10 Mo at a mean 2.91 Å, 3 Ti at a mean 2.97 Å and 3 N at a mean 3.97 Å", "Voronoi_volume_A3": 16.5}, "guest_to_neighbours_A": {"Ti": [2.79, 2.82, 3.19], "Mo": [2.84, 2.85, 2.85, 2.86, 2.87, 2.93, 3.15, 3.21, 3.22, 3.27], "N": [3.59, 3.99, 4.02]}, "guest_Voronoi_volume_A3": 17.8, "largest_move_of_the_host_A": 0.19, "guest_Bader_charge_e": -0.72, "segregation_energy_eV": -1.18}}, {"form": "in place of Mo, 1.2 Å from the plane", "such_places_per_nm2": 1.02, "r²SCAN": {"site_without_the_guest": {"neighbours": "10 Mo at a mean 2.91 Å, 4 Ti at a mean 3.13 Å and 3 N at a mean 4.01 Å", "Voronoi_volume_A3": 16.5}, "guest_to_neighbours_A": {"Ti": [2.77, 2.83, 3.39, 3.44], "Mo": [2.85, 2.85, 2.86, 2.86, 2.87, 2.91, 3.19, 3.21, 3.23, 3.25], "N": [3.53, 4.07, 4.16]}, "guest_Voronoi_volume_A3": 17.9, "largest_move_of_the_host_A": 0.18, "guest_Bader_charge_e": -0.7, "segregation_energy_eV": -1.14}}, {"form": "in place of Mo, 1.2 Å from the plane", "such_places_per_nm2": 1.02, "r²SCAN": {"site_without_the_guest": {"neighbours": "10 Mo at a mean 2.90 Å, 3 Ti at a mean 2.98 Å and 3 N at a mean 4.08 Å", "Voronoi_volume_A3": 16.4}, "guest_to_neighbours_A": {"Ti": [2.75, 2.91, 3.2], "Mo": [2.82, 2.83, 2.83, 2.86, 2.87, 2.9, 3.19, 3.22, 3.22, 3.24], "N": [3.49, 4.2]}, "guest_Voronoi_volume_A3": 17.7, "largest_move_of_the_host_A": 0.17, "guest_Bader_charge_e": -0.68, "segregation_energy_eV": -1.12}}, {"form": "in place of Mo, 1.2 Å from the plane", "such_places_per_nm2": 1.02, "r²SCAN": {"site_without_the_guest": {"neighbours": "10 Mo at a mean 2.89 Å, 3 Ti at a mean 2.97 Å and 3 N at a mean 4.15 Å", "Voronoi_volume_A3": 16.2}, "guest_to_neighbours_A": {"Ti": [2.74, 2.98, 3.07], "Mo": [2.81, 2.81, 2.82, 2.84, 2.87, 2.91, 3.15, 3.21, 3.21, 3.25], "N": [3.48, 4.29]}, "guest_Voronoi_volume_A3": 17.6, "largest_move_of_the_host_A": 0.15, "guest_Bader_charge_e": -0.68, "segregation_energy_eV": -1.12}}, {"form": "in place of Mo, 3.4 Å from the plane (the tightest site)", "such_places_per_nm2": 1.02, "r²SCAN": {"site_without_the_guest": {"neighbours": "14 Mo at a mean 2.90 Å", "Voronoi_volume_A3": 15.5}, "guest_to_neighbours_A": {"Mo": [2.78, 2.82, 2.82, 2.82, 2.83, 2.83, 2.84, 2.85, 3.11, 3.14, 3.14, 3.17, 3.18, 3.19]}, "guest_Voronoi_volume_A3": 16.8, "largest_move_of_the_host_A": 0.15, "guest_Bader_charge_e": -0.39, "segregation_energy_eV": 0.04}}], "lowest_form": {"segregation_energy_eV": {"r²SCAN": -1.21, "PBEsol": -1.19, "RPBE": -1.13}, "agreement": "The methods agree on the sign. In r²SCAN, PBEsol and RPBE the interface binds the guest. They span 0.08 eV, or 7% of the largest."}, "structure": {"about": "The lowest form at the interface, relaxed in r²SCAN, in Å, from the guest outwards. The interface is normal to z.", "cell": [[7.276, 2.573, 0.0], [-1.819, 12.863, 0.0], [1.408, 1.398, 23.122]], "atoms": "Bi 0.00 0.00 0.00; Ti -0.35 1.46 2.33; Mo 1.03 -2.63 -0.13; Mo -0.87 -1.28 -2.39; Mo -2.85 0.03 -0.13; Mo 2.85 -0.01 -0.14; Ti 1.31 -1.18 2.26; Mo -0.91 2.73 -0.13; Mo 0.99 1.36 -2.39; Ti -1.70 -1.17 2.28; Mo -1.78 -2.56 -0.12; Mo 1.84 2.62 -0.11; Mo -1.74 1.34 -2.36; Mo 1.89 -1.25 -2.34; N 1.17 0.57 3.41; Ti 2.66 1.42 2.27; N -1.80 0.56 3.43; N -0.22 -2.01 3.42; Ti -3.31 1.39 2.25; Ti -0.15 -3.73 2.22; Mo -3.56 2.66 -0.15; Mo -3.57 -1.23 -2.36; Mo 0.09 -3.84 -2.33; Mo 3.74 -2.54 -0.10; Mo 0.08 0.05 -4.58; Mo 0.09 3.93 -2.37; Ti -0.29 -0.29 4.64; Ti 0.98 3.97 2.27; N -0.44 3.14 3.45; N 2.72 -2.02 3.42; Ti -1.99 3.97 2.25; N -3.16 -2.01 3.42; Mo -0.80 -5.09 -0.10; Ti 2.75 -3.75 2.23; Mo -2.64 -3.83 -2.33; N 2.51 3.13 3.43; Ti 1.08 2.27 4.65; Mo -2.64 3.92 -2.36; Mo -2.65 0.06 -4.58; Mo 2.84 -3.82 -2.34; Mo 1.00 -2.53 -4.56; Ti -3.06 -3.74 2.23; Ti 2.64 -0.29 4.63; Mo 1.06 5.24 -0.15; Mo -0.83 2.63 -4.58; Mo 2.82 0.05 -4.57; Mo 2.81 3.92 -2.38; Mo 1.97 -5.09 -0.10; Mo -1.73 -2.53 -4.56; Ti -1.88 2.27 4.64; Mo -1.65 5.25 -0.13; Ti 1.24 -2.87 4.63; Mo 1.90 2.62 -4.58; Ti -3.24 -0.29 4.64; Ti -1.70 -2.87 4.63; N -3.39 3.12 3.43; N 1.28 -4.60 3.43; N -1.64 -4.59 3.42; N -0.38 1.40 5.90; N 1.19 -1.17 5.88; N -1.75 -1.17 5.89; Mo -3.55 2.62 -4.57; Mo 3.72 -2.52 -4.54; N 2.57 1.40 5.89; N 0.95 5.69 3.44; Ti -0.49 4.83 4.63; Ti 4.16 -2.88 4.63; Mo 1.01 -6.38 -2.34; Mo -0.82 -5.10 -4.56; Ti -1.63 -6.32 2.23; N -3.33 1.40 5.90; N -1.98 5.69 3.44; Ti -0.55 6.54 2.23; Mo -0.83 -1.23 -6.79; N -0.20 -3.74 5.88; Mo 0.99 5.20 -4.58; Mo 0.99 1.34 -6.80; Mo -1.72 -6.38 -2.33; Mo 1.91 -5.10 -4.56; N 4.20 -4.60 3.43; Ti 2.45 4.83 4.64; Mo -1.73 5.20 -4.57; Mo -1.73 1.34 -6.81; Ti -0.19 -5.45 4.63; Mo 1.90 -1.24 -6.79; Mo 1.92 6.49 -2.35; N 1.00 3.98 5.90; Ti 1.11 0.53 7.15; N 4.14 -1.17 5.88; Ti 2.36 6.54 2.23; N -1.93 3.98 5.90; Ti -1.84 0.53 7.15; Ti -0.26 -2.03 7.14; N 2.73 -3.74 5.89; Ti -3.43 4.83 4.63; Ti 2.74 -5.46 4.63; Mo -3.56 -1.23 -6.79; Mo 0.09 -3.81 -6.78; Ti -0.43 3.10 7.15; Mo 0.09 3.91 -6.81; Ti 2.69 -2.03 7.15; Mo -2.57 -7.63 -0.11; Ti 2.50 3.10 7.15; Mo -2.64 -3.81 -6.79; Ti 4.06 0.54 7.14; Mo -4.46 1.34 -6.82; Mo 2.81 -3.81 -6.79; Mo -2.64 3.91 -6.81; N -0.35 -0.33 8.36; Ti -3.37 3.11 7.15; Ti 1.29 -4.60 7.15; Ti -1.64 -4.60 7.15; N 1.02 2.24 8.37; N 2.62 -0.32 8.35; N -1.62 -6.31 5.89; N -0.51 6.55 5.89; N -1.92 2.24 8.36; N 1.26 -2.88 8.35; N -1.70 -2.89 8.35; Mo 0.10 0.06 -9.01; N 2.41 6.55 5.90; Ti 0.98 5.68 7.15; Mo -2.64 -7.67 -4.57; Ti -1.94 5.69 7.15; Mo 0.99 -6.38 -6.80; Mo 0.99 -2.52 -8.98; Mo -2.63 0.06 -9.03; Mo 2.83 0.05 -9.00; Mo -0.82 2.63 -9.04; Mo -1.74 -6.38 -6.79; Mo -1.73 -2.52 -8.98; Ti 4.23 -4.60 7.15; N 3.97 2.24 8.36; Mo 1.90 6.48 -6.81; Mo 1.92 2.63 -9.03; Ti -0.48 1.40 9.54; N -0.49 4.82 8.35; Ti 1.16 -1.16 9.52; Ti -1.82 -1.17 9.52; N 4.20 -2.88 8.35; Ti 2.48 1.40 9.53; N 2.43 4.82 8.36; N -0.15 -5.45 8.35; Mo -3.56 2.63 -9.04; N -3.40 4.83 8.35; Ti -0.16 -3.72 9.53; Mo -0.84 -5.10 -9.00; Ti 0.94 3.97 9.55; Ti 4.15 -1.15 9.52; Mo 0.99 5.20 -9.04; Mo 1.89 -5.10 -9.01; Ti -1.97 3.97 9.55; Mo -1.75 5.20 -9.03; Ti 2.78 -3.73 9.54; Mo -3.56 -5.09 -8.99; Ti 3.86 3.97 9.55; N 0.95 7.41 8.35; Mo -0.77 -1.20 -11.23; Mo 1.06 1.38 -11.23; Mo -1.67 1.38 -11.23; Mo 1.95 -1.22 -11.24; Ti -1.57 -6.31 9.55; Ti -0.49 6.55 9.55; Mo -3.49 -1.19 -11.23; Ti 2.41 6.55 9.55; Mo 0.07 -3.83 -11.20; Mo 0.09 3.92 -11.25; Mo -2.62 -3.81 -11.22; Mo -2.66 -7.67 -9.03; Mo 2.76 -3.84 -11.20; Mo -4.42 1.37 -11.25; Mo -2.68 3.91 -11.25; Mo 0.91 -6.41 -11.24; Mo -1.82 -6.41 -11.22; Mo 1.84 6.47 -11.25"}, "run_times": ["relaxations with the learned potential PET-MAD, which propose the guest's sites, 2 runs (128 to 175 atoms): 125 to 146 s each on 16 vCPUs (AMD EPYC, Intel Xeon).", "r²SCAN relaxation, 13 runs (128 to 175 atoms): 151 to 1,153 s each on 8 vCPUs (AMD EPYC, AMD EPYC 9755, Intel Xeon).", "r²SCAN single point, with a search for lower electronic states, in the DFT code, 2 runs (128 to 175 atoms): 35 to 60 s each on one H200.", "r²SCAN single point, with a search for lower electronic states, in the DFT code, 8 runs (128 to 175 atoms): 393 to 1,725 s each on 16 vCPUs (AMD EPYC, AMD EPYC 9755, Intel Xeon, Intel Xeon 6975P-C).", "PBEsol stresses of the perfect crystal, for its lattice, in the DFT code (1 atoms): 5 s on 16 vCPUs (AMD EPYC).", "PBEsol single point, with a search for lower electronic states, in the DFT code, 3 runs (128 to 175 atoms): 269 to 913 s each on 16 vCPUs (AMD EPYC, Intel Xeon).", "RPBE stresses of the perfect crystal, for its lattice, in the DFT code (1 atoms): 4 s on 16 vCPUs (AMD EPYC).", "RPBE single point, with a search for lower electronic states, in the DFT code, 3 runs (128 to 175 atoms): 164 to 579 s each on 16 vCPUs (AMD EPYC, Intel Xeon).", "PBEsol single point, with a search for lower electronic states, in the DFT code (175 atoms): 31 s on one H100.", "RPBE single point, with a search for lower electronic states, in the DFT code (175 atoms): 31 s on one H100."]}